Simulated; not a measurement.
{"formula": "Ir2In2Ga", "space_group": "Immm", "property": "Bader charges", "method": {"name": "r²SCAN, with Bader's analysis of the density", "program": "our DFT code", "known_error": "In our tests on over 100 crystals, our DFT code's and VASP's mean charges of an element differed by 0.01 e in the median, and by about 0.3 e at most, in perchlorates, where our DFT code's match a calculation with all the electrons."}, "notes": ["A Bader charge is not an oxidation state: in a salt it's usually smaller, and in an alloy it also counts how the atoms share the space.", "Our own script averages the atoms' charges, and gives any maximum of the density on a bond between two like atoms of a non-metal or metalloid to those atoms.", "Electrons between the atoms, as in an electride, count as an atom's unless the density has a maximum there.", "The values leave out spin–orbit coupling."], "structure": {"cell": {"a": 3.944, "b": 5.615, "c": 8.069}, "sites": [["Ir", "4g", 0, 0.2655, 0], ["In", "4i", 0, 0, 0.2985], ["Ga", "2b", 0, 0.5, 0.5]], "relaxed_in": "r²SCAN", "starting_structure": "a calculated one from the Alexandria database"}, "values": {"mean_charges_e": {"Ir": -1.1, "In": 0.79, "Ga": 0.62}, "mean_basin_volumes_Å3": {"Ir": 21.4, "In": 16.9, "Ga": 12.8}}, "ground_state": {"method": "r²SCAN", "program": "our DFT code", "energy_above_hull_meV_per_atom": 0, "magnetic_order": "none"}, "run_times": {"this_property": ["Our DFT code, r²SCAN single point with Bader charges (5 atoms, 1,080 k-points): 22 s on 4 vCPUs (AMD EPYC)."]}}